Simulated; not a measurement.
{"formula": "Ca2Pd4SbAs3", "space_group": "P-4m2", "property": "orbital make-up of the electronic states", "method": {"name": "r²SCAN, with Löwdin's projections of the states", "program": "our DFT code", "known_error": "In our tests on 61 crystals, our DFT code and VASP agreed within 0.05 eV on a centre and 1 point on a share nine times in ten, but another choice of orbitals often changes a share by 10 to 60% of itself, and typically moves a centre by 0.1 eV, or by 0.3 for an early metal's d and 0.7 for a metal's p."}, "notes": ["Our DFT code projects the states on free atoms' orbitals, made orthogonal by Löwdin's method, and our own script averages over energy, so counts and shares are approximate.", "A shell's centre is the mean energy of the middle 80% of its filled states, over all its element's atoms, and its marks are the means around their 10% and 90% points. Its count includes its share of the bonds, so a formally empty shell has one too.", "Energies are from the Fermi level, and states are counted down to −12 eV, or −17 for Sb 5s, Sb 5p, As 4s and As 4p. A shell may have gaps between its marks, so its centre is a mean and needn't be a level. Weight in a distant band can pull a mark far out, and the centre too.", "Densities of states are of both spins, and are converged to about 5%, except beside narrow peaks and in dips. Those at the Fermi level are averaged over about 0.1 eV, so beside a steep edge they take in its tail.", "The rest of the states lies in shells that aren't named, such as most elements' outer s, or in no orbital, as between the atoms. Most metals' empty p shells aren't projected on, so their neighbours' counts and shares take in part of that weight.", "The empty d shell of Ca is projected on for the shares, and not for the counts.", "The d shell of Ca is wide enough to take in part of the neighbours' states, so its weight at the Fermi level can be too high.", "These states are calculated without spin–orbit coupling, which would split Sb 5p."], "values": {"filled_shells": {"Pd 4d": {"electrons_per_atom": 9.3, "centre_eV": -3.43, "lower_mark_eV": -5.2, "upper_mark_eV": -1.6}, "Sb 5s": {"electrons_per_atom": 1.7, "centre_eV": -9.6, "lower_mark_eV": -12.2, "upper_mark_eV": -2.3}, "Sb 5p": {"electrons_per_atom": 3.4, "centre_eV": -3.8, "lower_mark_eV": -7.3, "upper_mark_eV": -0.7}, "As 4s": {"electrons_per_atom": 1.7, "centre_eV": -11.38, "lower_mark_eV": -12.5, "upper_mark_eV": -4.6}, "As 4p": {"electrons_per_atom": 3.9, "centre_eV": -3.69, "lower_mark_eV": -5.8, "upper_mark_eV": -0.6}}, "states_at_the_fermi_level_per_eV_per_atom": 0.41, "mean_states_per_eV_per_atom_in_ranges_from_the_fermi_level": {"−1.5 to 0 eV": 0.56, "−0.3 to 0 eV": 0.5, "0 to 0.3 eV": 0.4, "0 to 1.5 eV": 0.33}, "shares_at_the_fermi_level_percent": {"As 4p": 36, "Pd 4d": 32, "Ca 3d": 12, "Sb 5p": 7, "As 4s": 3, "Sb 5s": 1, "the rest": 8}, "states_at_the_fermi_level_per_eV_per_atom_of_its_element": {"Ca 3d": 0.24, "Pd 4d": 0.33, "Sb 5s": 0.054, "Sb 5p": 0.3, "As 4s": 0.045, "As 4p": 0.49}}, "structure": {"cell": {"a": 4.334, "c": 10.601}, "sites": [["Ca", "2g", 0, 0.5, 0.2322], ["Pd", "1a", 0, 0, 0], ["Pd", "1b", 0.5, 0.5, 0], ["Pd", "2g", 0, 0.5, 0.6422], ["Sb", "1c", 0.5, 0.5, 0.5], ["As", "1d", 0, 0, 0.5], ["As", "2g", 0, 0.5, 0.871]], "relaxed_in": "r²SCAN", "starting_structure": "a calculated one from the Alexandria database"}, "ground_state": {"method": "r²SCAN", "program": "our DFT code", "energy_above_hull_meV_per_atom": 66, "magnetic_order": "none"}, "notes_on_the_results": {"notes": ["Within 1.5 eV of the Fermi level the density of states, per eV and atom and averaged over about 0.1 eV, is highest (0.63) at −0.35 eV. Within 1.5 eV of the Fermi level it is lowest (0.18) at the upper end of that range."]}, "run_times": {"this_property": ["Our DFT code, r²SCAN single point with density of states, 2 runs (10 atoms, 256 k-points, 1,575-point k-mesh for the density of states): 31 to 33 s each on 16 vCPUs (AMD EPYC).", "Of these, the runs added for the analysis of the shells (methods run: r²SCAN) used 8.3 vCPU-minutes.", "Of these, the runs added for the analysis of the Fermi level (methods run: r²SCAN) used 8.8 vCPU-minutes.", "A calculation may also rest on runs that weren't added for it."]}}